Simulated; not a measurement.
{"material": "amorphous SiO₂/largely crystalline HfO₂ with an oxide layer of 75% Ga and 25% Tl", "family": "dipole layers between amorphous silica and largely crystalline hafnia", "design": {"dopant": "Tl", "codopant": "Ga", "share": 75}, "added_cations_1e14_per_cm2": {"Ga": 5.44, "Tl": 1.81}, "method": "Learned potentials made this structure. NEP89 quenched the two films, and PET-MAD relaxed them, and then, with every mass set to 25 u, melted the middle of the stack at 5000 K, held it at 3200 K for 4.5 ps, cooled it to 1400 K in 9 ps and then to 100 K, and relaxed it. r²SCAN at 500 eV (PAW, Γ point, dipole correction) then relaxed it for up to 12 steps, towards 0.12 eV/Å. Atoms tagged 0 stayed where the potentials put them, and those tagged 2 moved as one body. The undoped stacks' and crystalline oxides' values were calculated beforehand in the DFT code, with the same PAW files. A threshold shift is the vacuum step of a blank, which is the same stack with a layer of HfO₂, less this stack's.", "check_against_measurements": "This method missed its check: for six elements, differences between mean shifts were 0.32 V off, where 0.25 was allowed and predicting no change gives 0.44. That supports a large change's direction, and not its size. The other quantities are unchecked. No measured shift was compared for Ga. No measured shift was compared for Tl.", "limits": "There is no silicon channel, gate metal or fixed charge, and the layer was put at the interface by hand. The potentials have no explicit long-range electrostatics. PET-MAD's energies favour large dipoles more than r²SCAN's do, so it probably exaggerates differences between layers. The slab's free faces can set its gap. The melt's height is fixed by an assumed volume for each oxide, which the added thickness mostly repeats.", "note": "This is one small glass. Its step scatters from glass to glass by 0.6 to 1.2 V, depending on the layer, so only the mean of many is a prediction. A state's shares are as the DFT code divides it among the atoms, and another division would give other shares.", "zero_of_the_shifts": "The blank only adds HfO₂ to HfO₂, which should shift nothing, yet its vacuum step lies 0.26 ± 0.05 V from that of the stack with no layer, for an unknown cause. So the zero of these shifts is unsure by about that much, and those from the blank were mostly more negative than the measured ones.", "threshold_shift_of_all_cells_V": {"mean": -0.435, "standard_error": 0.077, "cells": 125, "mean_from_the_stack_with_no_layer": -0.174}, "r2SCAN": {"vacuum_step_hafnia_less_silica_eV": -2.138, "slab_gap_eV": 3.988, "highest_filled_state_shares": {"Si": 0.01, "O": 0.95, "Hf": 0.02, "Tl": 0.01, "Ga": 0.02}, "lowest_empty_state_shares": {"Si": 0.0, "O": 0.39, "Hf": 0.61, "Tl": 0.0, "Ga": 0.0}, "threshold_shift_V": 1.287, "largest_force_left_eV_per_angstrom": 0.1, "dopants": {"Ga": {"effective_coordination_number": 4.21, "oxygen_bond_angstrom": 1.888, "share_of_its_oxygens_on_Si": 0.41, "share_of_its_oxygens_on_Hf": 0.59}, "Tl": {"effective_coordination_number": 3.71, "oxygen_bond_angstrom": 2.746, "share_of_its_oxygens_on_Si": 0.38, "share_of_its_oxygens_on_Hf": 0.62}}, "Si_O_Si_bridges": 43, "oxygens_on_one_Si": 11, "O_O_bonds": 0}, "structure_from_the_learned_potentials": {"cell_angstrom": [10.5, 10.5, 29.0], "elements": "Si O Si O O O O O O Si O O O O Si Si O Si O Si O O O O Si O Si Si O O Si O O Si Si Si O O O Si O Si O O O Si Si Si Si O O O O O O O O O O O Si Si O O Si O O Si O O O O O O O Hf Hf O O Hf O O O Hf O O Hf O Hf O O Hf O Hf O O Hf Hf O O Hf O O Hf O O O O Hf Hf Hf O O O O O Hf O Hf O O O O O O O O Hf Hf O O O Hf Hf Hf O O O O O O Hf Hf O O Tl Tl O Ga O Ga O O O O Ga O O Ga Ga Ga O", "tags": "000101000011010100011110011110011111011001010010000110010001110111100011112121111121212121212111112212112121222211122122222112111221221212221222111111111111111111", "positions_angstrom": [[9.522, 5.212, 6.508], [1.116, 10.161, 7.719], [8.882, 2.516, 6.501], [1.65, 10.113, 11.777], [2.77, 6.05, 5.676], [5.948, 2.892, 14.935], [8.828, 3.955, 5.724], [6.67, 3.954, 9.074], [2.35, 8.626, 5.794], [1.227, 9.735, 6.129], [7.586, 2.38, 12.852], [9.398, 9.042, 10.096], [7.623, 1.512, 6.234], [4.305, 8.407, 10.035], [9.323, 7.994, 6.448], [3.351, 4.507, 9.236], [2.025, 3.406, 5.413], [4.542, 7.228, 8.959], [2.175, 1.933, 7.464], [1.586, 1.017, 10.972], [5.717, 2.158, 11.007], [0.502, 1.252, 9.737], [1.716, 2.372, 11.853], [5.944, 7.46, 8.14], [6.15, 8.318, 6.76], [4.083, 9.864, 11.646], [7.701, 0.834, 12.384], [10.487, 7.995, 9.504], [2.799, 0.771, 9.801], [8.635, 5.38, 7.876], [1.447, 2.0, 6.007], [6.679, 9.385, 10.044], [4.257, 1.472, 13.72], [7.633, 9.802, 14.818], [9.598, 5.505, 11.24], [1.728, 4.04, 11.71], [1.71, 0.561, 5.286], [4.183, 3.17, 9.387], [5.862, 7.733, 11.938], [3.375, 7.465, 6.244], [9.518, 6.581, 5.666], [5.206, 1.43, 15.027], [7.717, 8.217, 6.34], [4.276, 5.793, 9.651], [3.365, 7.484, 7.869], [2.111, 4.739, 6.389], [2.623, 8.838, 11.116], [8.258, 4.146, 8.851], [6.875, 0.624, 7.4], [3.033, 4.495, 7.685], [9.944, 7.774, 7.954], [6.264, 0.169, 15.076], [0.248, 4.649, 12.055], [5.924, 9.937, 6.852], [8.842, 2.826, 8.099], [8.375, 0.719, 10.916], [4.935, 7.755, 5.789], [0.576, 4.932, 6.888], [10.242, 9.147, 5.76], [1.529, 8.46, 9.87], [8.161, 10.026, 9.819], [5.698, 2.694, 9.478], [5.98, 1.523, 8.393], [10.303, 6.588, 10.279], [5.537, 9.088, 11.171], [8.891, 4.378, 10.305], [8.469, 0.053, 13.604], [1.67, 0.915, 8.616], [10.326, 1.927, 6.129], [8.086, 10.448, 8.246], [2.027, 4.411, 10.145], [2.8, 7.532, 12.038], [8.398, 8.813, 19.06], [6.295, 10.426, 12.275], [1.473, 4.676, 23.71], [4.816, 10.302, 17.673], [8.478, 6.121, 22.18], [8.389, 1.1, 20.098], [10.226, 6.428, 17.957], [8.706, 5.09, 18.385], [4.255, 8.689, 16.658], [1.399, 1.44, 20.026], [6.721, 2.285, 21.704], [9.987, 2.327, 19.599], [1.467, 2.232, 23.647], [5.093, 8.794, 19.252], [3.222, 3.528, 23.286], [1.501, 6.396, 19.909], [6.723, 3.535, 23.29], [8.296, 3.551, 19.604], [4.976, 9.926, 23.706], [1.58, 5.366, 18.028], [10.22, 7.528, 21.689], [3.326, 7.824, 19.682], [8.604, 6.474, 20.081], [0.348, 8.958, 17.817], [6.884, 6.675, 13.282], [3.334, 2.205, 19.588], [6.726, 10.255, 21.893], [8.479, 9.933, 23.704], [6.644, 2.208, 19.464], [3.226, 4.999, 21.894], [2.841, 4.654, 12.666], [6.806, 7.613, 19.611], [10.223, 10.254, 21.882], [8.535, 9.806, 16.163], [3.221, 2.278, 21.698], [2.013, 5.985, 16.164], [4.976, 0.87, 22.184], [10.226, 8.782, 23.272], [1.474, 0.866, 22.171], [10.215, 2.282, 21.692], [7.205, 4.986, 14.402], [4.426, 1.299, 16.408], [0.133, 3.944, 18.52], [8.474, 2.24, 23.656], [4.976, 6.117, 22.183], [6.188, 3.417, 17.84], [3.228, 8.78, 23.276], [6.736, 7.533, 21.698], [3.23, 7.526, 21.694], [3.228, 10.251, 21.886], [4.97, 4.678, 23.714], [2.985, 3.876, 18.443], [4.952, 1.0, 19.943], [1.476, 7.485, 23.642], [8.372, 4.378, 16.62], [10.335, 7.82, 19.442], [4.939, 4.927, 18.576], [8.486, 7.489, 23.654], [6.725, 5.006, 21.9], [1.656, 8.992, 19.887], [8.474, 0.874, 22.178], [1.475, 6.112, 22.176], [3.856, 6.816, 15.99], [4.969, 2.235, 23.66], [4.986, 3.488, 19.993], [4.981, 7.486, 23.652], [8.475, 4.683, 23.711], [10.225, 5.0, 21.89], [4.982, 6.372, 20.134], [6.731, 8.783, 23.282], [10.222, 3.529, 23.282], [1.477, 9.926, 23.697], [8.554, 6.18, 12.265], [0.003, 8.122, 15.521], [9.703, 3.649, 14.604], [6.802, 6.099, 18.328], [3.928, 6.133, 12.57], [5.053, 5.297, 16.504], [1.232, 10.393, 18.598], [3.424, 6.498, 18.176], [7.374, 8.253, 14.416], [6.762, 0.57, 18.067], [5.609, 5.121, 12.335], [6.387, 3.716, 13.222], [2.987, 0.48, 18.336], [10.088, 0.908, 18.154], [4.751, 1.042, 12.074], [6.592, 4.239, 16.097], [8.514, 10.329, 17.932], [4.619, 6.773, 14.182]]}, "structure_after_r2SCAN": {"cell_angstrom": [10.5, 10.5, 29.0], "elements": "Si O Si O O O O O O Si O O O O Si Si O Si O Si O O O O Si O Si Si O O Si O O Si Si Si O O O Si O Si O O O Si Si Si Si O O O O O O O O O O O Si Si O O Si O O Si O O O O O O O Hf Hf O O Hf O O O Hf O O Hf O Hf O O Hf O Hf O O Hf Hf O O Hf O O Hf O O O O Hf Hf Hf O O O O O Hf O Hf O O O O O O O O Hf Hf O O O Hf Hf Hf O O O O O O Hf Hf O O Tl Tl O Ga O Ga O O O O Ga O O Ga Ga Ga O", "tags": "000101000011010100011110011110011111011001010010000110010001110111100011112121111121212121212111112212112121222211122122222112111221221212221222111111111111111111", "positions_angstrom": [[9.522, 5.212, 6.508], [1.116, 10.161, 7.719], [8.882, 2.516, 6.501], [1.71, 10.13, 11.784], [2.77, 6.05, 5.676], [6.141, 2.864, 15.042], [8.828, 3.955, 5.724], [6.67, 3.954, 9.074], [2.35, 8.626, 5.794], [1.227, 9.735, 6.129], [7.63, 2.329, 12.879], [9.418, 9.027, 10.095], [7.623, 1.512, 6.234], [4.321, 8.391, 10.061], [9.323, 7.994, 6.448], [3.368, 4.503, 9.231], [2.025, 3.406, 5.413], [4.542, 7.228, 8.959], [2.175, 1.933, 7.464], [1.651, 1.024, 10.965], [5.742, 2.137, 11.017], [0.532, 1.266, 9.762], [1.804, 2.381, 11.848], [5.944, 7.46, 8.14], [6.15, 8.318, 6.76], [4.14, 9.876, 11.659], [7.768, 0.785, 12.408], [10.51, 7.986, 9.503], [2.828, 0.751, 9.773], [8.635, 5.38, 7.876], [1.447, 2.0, 6.007], [6.708, 9.354, 10.068], [4.449, 1.464, 13.813], [7.803, 9.757, 14.861], [9.638, 5.487, 11.222], [1.778, 4.05, 11.703], [1.71, 0.561, 5.286], [4.194, 3.168, 9.409], [5.876, 7.698, 11.984], [3.375, 7.465, 6.244], [9.518, 6.581, 5.666], [5.392, 1.403, 15.124], [7.717, 8.217, 6.34], [4.291, 5.79, 9.646], [3.365, 7.484, 7.869], [2.111, 4.739, 6.389], [2.662, 8.838, 11.134], [8.258, 4.146, 8.851], [6.875, 0.624, 7.4], [3.033, 4.495, 7.685], [9.944, 7.774, 7.954], [6.444, 0.13, 15.185], [0.281, 4.627, 12.052], [5.924, 9.937, 6.852], [8.842, 2.826, 8.099], [8.403, 0.694, 10.922], [4.935, 7.755, 5.789], [0.576, 4.932, 6.888], [10.242, 9.147, 5.76], [1.551, 8.451, 9.898], [8.18, 10.01, 9.817], [5.708, 2.684, 9.491], [5.98, 1.523, 8.393], [10.34, 6.569, 10.263], [5.572, 9.058, 11.196], [8.907, 4.368, 10.302], [8.578, 0.014, 13.613], [1.67, 0.915, 8.616], [10.326, 1.927, 6.129], [8.086, 10.448, 8.246], [2.042, 4.418, 10.138], [2.855, 7.553, 12.09], [8.667, 8.757, 19.113], [6.366, 10.377, 12.323], [1.76, 4.64, 23.809], [5.091, 10.246, 17.736], [8.766, 6.085, 22.279], [8.67, 1.053, 20.202], [10.494, 6.359, 18.066], [8.97, 5.027, 18.456], [4.495, 8.638, 16.765], [1.681, 1.383, 20.124], [7.009, 2.249, 21.803], [10.268, 2.26, 19.694], [1.754, 2.197, 23.747], [5.375, 8.747, 19.334], [3.509, 3.492, 23.386], [1.778, 6.343, 20.022], [7.01, 3.499, 23.39], [8.575, 3.487, 19.677], [5.264, 9.891, 23.806], [1.846, 5.294, 18.153], [10.507, 7.492, 21.788], [3.61, 7.781, 19.778], [8.882, 6.426, 20.178], [0.63, 8.874, 17.904], [6.969, 6.657, 13.302], [3.62, 2.144, 19.688], [7.014, 10.219, 21.993], [8.766, 9.897, 23.804], [6.93, 2.162, 19.549], [3.514, 4.963, 21.994], [2.881, 4.689, 12.656], [7.082, 7.565, 19.704], [10.51, 10.218, 21.982], [8.749, 9.753, 16.185], [3.508, 2.242, 21.798], [2.252, 5.916, 16.295], [5.264, 0.834, 22.284], [10.514, 8.746, 23.372], [1.761, 0.831, 22.271], [10.502, 2.246, 21.792], [7.358, 4.973, 14.442], [4.626, 1.265, 16.515], [0.396, 3.878, 18.628], [8.762, 2.204, 23.755], [5.264, 6.082, 22.282], [6.468, 3.38, 17.924], [3.515, 8.744, 23.376], [7.024, 7.497, 21.797], [3.517, 7.491, 21.793], [3.516, 10.215, 21.985], [5.258, 4.643, 23.814], [3.259, 3.817, 18.565], [5.244, 0.956, 20.055], [1.763, 7.449, 23.742], [8.627, 4.371, 16.67], [10.604, 7.758, 19.534], [5.209, 4.879, 18.675], [8.773, 7.453, 23.754], [7.013, 4.97, 22.0], [1.923, 8.938, 19.989], [8.761, 0.838, 22.277], [1.763, 6.077, 22.275], [4.072, 6.762, 16.095], [5.256, 2.2, 23.76], [5.276, 3.442, 20.088], [5.269, 7.45, 23.752], [8.763, 4.648, 23.811], [10.512, 4.964, 21.99], [5.263, 6.332, 20.234], [7.019, 8.747, 23.382], [10.509, 3.493, 23.382], [1.764, 9.891, 23.797], [8.602, 6.176, 12.25], [0.155, 7.904, 15.63], [9.774, 3.508, 14.502], [7.077, 6.054, 18.433], [3.995, 6.154, 12.615], [5.312, 5.279, 16.598], [1.51, 10.318, 18.679], [3.686, 6.442, 18.291], [7.493, 8.218, 14.456], [7.044, 0.528, 18.149], [5.67, 5.085, 12.44], [6.481, 3.695, 13.311], [3.277, 0.39, 18.468], [10.355, 0.827, 18.246], [4.853, 1.022, 12.141], [6.84, 4.222, 16.171], [8.777, 10.262, 17.964], [4.693, 6.748, 14.247]]}, "run_times": ["melt and quench of 2 cells with the learned potential PET-MAD, 64 runs (162 atoms): 3,101 to 7,456 s each on 4 vCPUs (AMD EPYC, Intel Xeon).", "r²SCAN relaxation, 126 runs (162 atoms): 112 to 1,014 s each on 16 vCPUs (AMD EPYC, Intel Xeon).", "HSE06 single point, 4 runs (162 atoms): 435 to 557 s each on 16 vCPUs (AMD EPYC)."]}